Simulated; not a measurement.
{"formula": "SrLa4P5", "space_group": "Immm", "property": "relaxed structure and formation energy", "method": {"name": "r²SCAN+rVV10", "program": "our DFT code"}, "notes": ["A learned potential took the relaxation's first steps, and DFT finished it. No distortion of lower symmetry was looked for, except any that an order of spins or orbitals brings, so the crystal may be unstable against one.", "The hull is built from a list of measured and predicted phases of these elements, in the same method. Most of those were relaxed by a learned potential and then loosely by DFT, which in a few left the potential's cell as it was.", "The states at the Fermi level are averaged over about 0.1 eV.", "A label such as La1 counts that element's sites, in the structure's order.", "Our list of phases has no other structure of this formula, so none was compared."], "values": {"formation_energy_eV_per_atom": -1.63, "energy_above_hull_meV_per_atom": 77, "cohesive_energy_eV_per_atom": 5.29, "band_gap_eV": 0.0, "states_at_fermi_level_per_eV_per_atom": 0.67, "unenhanced_sommerfeld_coefficient_mJ_per_K2_per_mol_of_atoms": 1.58, "density_g_per_cm3": 4.74, "volume_Å3_per_atom": 27.95, "magnetic_order": "none", "dimensions_of_bonding": 3, "is_polar": false, "nearest_neighbours_Å": {"La–P": 2.95, "Sr–P": 3.03}, "neighbours": {"Sr": "6 P (2 at 3.03 and 4 at 3.13 Å) [SrP₆ octahedron, angles 86 to 94°]", "La1": "6 P (2 at 2.95, 2 at 3.03 and 2 at 3.06 Å) [LaP₆ octahedron]", "La2": "6 P (2 at 3.02 and 4 at 3.03 Å) [LaP₆ octahedron]", "P1": "4 La at 3.02 Å and 2 Sr at 3.03 Å", "P2": "4 La (2 at 2.95 and 2 at 3.03 Å) and 2 Sr at 3.13 Å", "P3": "6 La (4 at 3.03 and 2 at 3.06 Å)"}, "lowest_mixture_of_other_formulas": [{"formula": "LaP", "space_group": "Fm-3m", "share_of_atoms": 0.8, "formation_energy_eV_per_atom": -1.819, "structure_is_from": "the Materials Project"}, {"formula": "SrP", "space_group": "P-62m", "share_of_atoms": 0.2, "formation_energy_eV_per_atom": -1.258, "structure_is_from": "the Materials Project"}], "energy_above_that_mixture_meV_per_atom": 77}, "structure": {"cell": {"a": 4.292, "b": 6.06, "c": 21.496}, "sites": [["Sr", "2a", 0, 0, 0], ["La", "4i", 0, 0, 0.2002], ["La", "4i", 0, 0, 0.4014], ["P", "2d", 0.5, 0, 0.5], ["P", "4j", 0.5, 0, 0.1062], ["P", "4j", 0.5, 0, 0.3015]], "relaxed_in": "r²SCAN+rVV10", "before_relaxation": {"source": "a calculated one from the Alexandria database", "space_group": "Immm", "cell": {"a": 4.295, "b": 6.057, "c": 21.533}, "sites": [["Sr", "2a", 0, 0, 0], ["La", "4i", 0, 0, 0.2004], ["La", "4i", 0, 0, 0.4013], ["P", "2d", 0.5, 0, 0.5], ["P", "4j", 0.5, 0, 0.1068], ["P", "4j", 0.5, 0, 0.3018]]}}, "repeats": [{"of": "relaxation and ground state", "report": ["VASP relaxed SrLa₄P₅ again in r²SCAN+rVV10, from our DFT code's structure but with its own starting spins, with VASP's own PAW files and energies of the elements. Our DFT code's values are in brackets.", "It has space group Immm, with a = 4.287 Å (4.292 Å), b = 6.064 Å (6.060 Å), c = 21.488 Å (21.496 Å), and no atom shifted by more than 0.008 Å within the cell.", "Formation energy: −1.631 eV per atom (−1.630).", "Volume: 27.93 Å³ per atom (27.95).", "Gap: 0.00 eV (0.00)."], "run_times": {"this_calculation": ["The learned potential PET-OMat, finite-difference Hessian to precondition DFT's relaxation (10 atoms): 7 s on 4 vCPUs (AMD EPYC)."]}}], "notes_on_the_results": {"notes": ["Through its 6 P, Sr shares edges with 2 Sr and 10 La, and corners with 2 Sr (Sr–P–Sr 180°) and 4 La. Through its 6 P, La1 shares edges with 1 Sr and 11 La, and corners with 2 Sr and 4 La (La–P–La 179 to 180°). Through its 6 P, La2 shares edges with 4 Sr and 8 La, and corners with 6 La (La–P–La 174 to 180°).", "The formation energy is relative to fcc Sr (ferromagnetic in r²SCAN+rVV10, unlike the real metal; the moments lower that metal by about 8 meV per Sr atom), double hcp La and black P (measured enthalpies usually start from red P or else from white P, which lies higher).", "No lower state came from starting with parallel or opposed spins."], "on_the_method": {"known_error": "On compounds with a large volume per atom in our tests, it missed measured formation enthalpies by 0.06 eV per atom and volumes by 1.7% on average. Its competing phases and elements may have used any of our builds. Put on one zero, their energies agreed within 0.13 meV per atom in nine of ten, but about one magnetic run in fifty ended in another state."}}, "run_times": {"relaxation_and_ground_state": ["The learned potential PET-MAD, first guess at the structure, which DFT may not use (10 atoms): 8 s on 4 vCPUs (AMD EPYC).", "Our DFT code, r²SCAN+rVV10 single point, 2 runs (10 atoms): 11 s (120 k-points, light settings) and 19 s (36 k-points, spin-polarised) on 4 vCPUs (AMD EPYC).", "Our DFT code, r²SCAN+rVV10 single point, 10 runs: from 7 s (10 atoms, 120 k-points, spin-polarised, light settings) to 17 s (20 atoms, 60 k-points, spin-polarised, light settings) on 16 vCPUs (AMD EPYC), summing to 94 s.", "Our DFT code, r²SCAN+rVV10 relaxation (10 atoms, 200 k-points, 4 steps): 10 s on 16 vCPUs (Intel Xeon).", "Our DFT code, r²SCAN+rVV10 single point with band energies (10 atoms, 160 k-points, bands at 156 k-points): 16 s on 16 vCPUs (AMD EPYC).", "Together these used 35 vCPU-minutes."]}}